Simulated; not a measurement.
{"formula": "Pd2RhTe6", "space_group": "P-31m", "property": "one free layer's structure and bands, and the energy to peel it off the crystal", "method": {"name": "r²SCAN+rVV10", "program": "dft", "known_error": "In our tests its exfoliation energies lay within the wide scatter of measurements for three crystals and 35% under the one measurement for a fourth, and of gapless layers only graphene has been compared, whose work function it put 0.3 eV too low."}, "notes": ["Energies are for each Å² that the layer has in the crystal.", "The layer's values leave out spin–orbit coupling.", "The shortest contact between the crystal's layers is Te–Te.", "The layer was relaxed with about 14 Å of vacuum between its images, keeping its symmetry, and wasn't tested for distortions or unstable vibrations. Its cell is converged to about 0.3% by its stress, with any steps made between relaxations in fixed cells.", "The space group and the ground state are the bulk crystal's, as are the sizes of the errors in the later notes, though their warnings about the method hold for the layer too."], "values": {"exfoliation_energy_meV_per_Å2": 41.0, "exfoliation_energy_meV_per_atom": 192, "layer_band_gap_eV": 0.0, "layer_states_at_fermi_level_per_eV_per_atom": 0.22, "layer_work_function_eV": 5.05, "layer_magnetic_order": "none", "layer_thickness_between_outermost_nuclei_Å": 2.92, "layer_strain_when_freed_percent": -4.0, "layer_spacing_in_the_crystal_Å": 5.2, "shortest_contact_between_layers_Å": 3.38}, "structure": {"free_layer": {"layer_group_in_its_standard_setting": "p-31m", "cell": {"a": 6.692, "b": 6.692, "gamma": 120.0}, "columns": ["element", "x", "y", "height_Å"], "atoms": [["Pd", 0.3333, 0.6667, 0.0], ["Pd", 0.6667, 0.3333, 0.0], ["Rh", 0.0, 0.0, 0.0], ["Te", 0.0, 0.3305, -1.462], ["Te", 0.3306, 0.0, -1.462], ["Te", 0.6694, 0.6694, -1.462], ["Te", 0.0, 0.6694, 1.462], ["Te", 0.3306, 0.3305, 1.462], ["Te", 0.6694, 0.0, 1.462]], "relaxed_in": "r²SCAN+rVV10"}, "bulk_crystal": {"cell": {"a": 6.968, "c": 5.204}, "sites": [["Pd", "2c", "1/3", "2/3", 0], ["Rh", "1a", 0, 0, 0], ["Te", "6k", 0.3266, 0, 0.2599]], "relaxed_in": "r²SCAN+rVV10", "starting_structure": "a guess, made by putting other elements into another crystal's structure, and relaxing or resizing it with learned potentials"}}, "ground_state": {"method": "r²SCAN+rVV10", "program": "dft", "energy_above_hull_meV_per_atom": 0, "magnetic_order": "none"}, "run_times": {"this_property": ["r²SCAN+rVV10 single point, 10 runs (9 atoms): from 10 s to 36 s (both of those: 832 k-points) on 16 vCPUs (AMD EPYC), summing to 3.5 min.", "r²SCAN+rVV10 single point, 2 runs (9 atoms, cell with vacuum): 19 s (81 k-points) and 21 s (64 k-points) on 4 vCPUs (AMD EPYC).", "r²SCAN+rVV10 relaxation in a fixed cell, 4 runs (9 atoms, 64 k-points, cell with vacuum): from 9 s (5 steps) to 12 s (4 steps) on 16 vCPUs (AMD EPYC), summing to 41 s.", "r²SCAN+rVV10 single point with band energies (9 atoms, 81 k-points, bands at 54 k-points, cell with vacuum): 10 s on 16 vCPUs (AMD EPYC).", "Together these used 72 vCPU-minutes."]}}